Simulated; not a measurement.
{"formula": "Ba2PtCu", "space_group": "P2_1/m", "property": "orbital make-up of the electronic states", "method": {"name": "r²SCAN, with Löwdin's projections of the states", "program": "our DFT code", "known_error": "In our tests on 61 crystals, our DFT code and VASP agreed within 0.05 eV on a centre and 1 point on a share nine times in ten, but another choice of orbitals often changes a share by 10 to 60% of itself, and typically moves a centre by 0.1 eV, or by 0.3 for an early metal's d and 0.7 for a metal's p."}, "notes": ["Our DFT code projects the states on free atoms' orbitals, made orthogonal by Löwdin's method, and our own script averages over energy, so counts and shares are approximate.", "A shell's centre is the mean energy of the middle 80% of its filled states, over all its element's atoms, and its marks are the means around their 10% and 90% points. Its count includes its share of the bonds, so a formally empty shell has one too.", "Energies are from the Fermi level, and states are counted down to −12 eV, or −17 for Ba 5p. A shell may have gaps between its marks, so its centre is a mean and needn't be a level. Weight in a distant band can pull a mark far out, and the centre too.", "Densities of states are of both spins, and are converged to about 5%, except beside narrow peaks and in dips. Those at the Fermi level are averaged over about 0.1 eV, so beside a steep edge they take in its tail.", "The rest of the states lies in shells that aren't named, such as most elements' outer s, or in no orbital, as between the atoms. Most metals' empty p shells aren't projected on, so their neighbours' counts and shares take in part of that weight.", "The empty d shell of Ba is projected on for the shares, and not for the counts.", "The d shell of Ba is wide enough to take in part of the neighbours' states, so its weight at the Fermi level can be too high.", "These states are calculated without spin–orbit coupling, which would split Ba 5p and Pt 5d."], "caution": "The crystal's structure or ground state is in some doubt; see the notes after the results.", "structure": {"cell": {"a": 6.426, "b": 4.538, "c": 9.043, "beta": 110.83}, "sites": [["Ba", "2e", 0.1989, 0.25, 0.4267], ["Ba", "2e", 0.7155, 0.25, 0.9341], ["Pt", "2e", 0.1653, 0.25, 0.7787], ["Cu", "2e", 0.6659, 0.25, 0.2765]], "relaxed_in": "r²SCAN", "starting_structure": "a guess, made by putting other elements into a known structure and scaling its cell"}, "values": {"filled_shells": {"Ba 5p": {"electrons_per_atom": 6.0, "centre_eV": -14.18, "lower_mark_eV": -14.5, "upper_mark_eV": -13.9}, "Pt 5d": {"electrons_per_atom": 9.5, "centre_eV": -2.94, "lower_mark_eV": -3.7, "upper_mark_eV": -1.9}, "Cu 3d": {"electrons_per_atom": 9.9, "centre_eV": -2.79, "lower_mark_eV": -3.6, "upper_mark_eV": -2.0}}, "states_at_the_fermi_level_per_eV_per_atom": 0.58, "mean_states_per_eV_per_atom_in_ranges_from_the_fermi_level": {"−1.5 to 0 eV": 0.44, "−0.3 to 0 eV": 0.45, "0 to 0.3 eV": 0.74, "0 to 1.5 eV": 1.0}, "shares_at_the_fermi_level_percent": {"Ba 5d": 59, "Pt 5d": 6, "Cu 3d": 2, "the rest": 32}, "states_at_the_fermi_level_per_eV_per_atom_of_its_element": {"Ba 5d": 0.7, "Pt 5d": 0.13, "Cu 3d": 0.057}}, "ground_state": {"method": "r²SCAN", "program": "our DFT code", "energy_above_hull_meV_per_atom": 68, "magnetic_order": "none"}, "notes_on_the_results": {"notes": ["Within 1.5 eV of the Fermi level the density of states, per eV and atom and averaged over about 0.1 eV, is highest (1.46) at +1.15 eV. Within 1.5 eV of the Fermi level it is lowest (0.11) at −0.75 eV.", "The remaining notes are on the crystal's structure and ground state.", "Another structure of this formula, one from Alexandria in space group R3m, lies 19 meV per atom below the crystal."]}, "run_times": {"this_property": ["Our DFT code, r²SCAN single point with density of states, 2 runs (8 atoms, 240 k-points, 1,320-point k-mesh for the density of states): 24 s each on 16 vCPUs (AMD EPYC).", "Of these, the runs added for the analysis of the shells (methods run: r²SCAN) used 6.4 vCPU-minutes.", "Of these, the runs added for the analysis of the Fermi level (methods run: r²SCAN) used 6.4 vCPU-minutes.", "A calculation may also rest on runs that weren't added for it."]}}